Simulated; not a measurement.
{"formula": "Cs2NaErCl6", "space_group": "Fm-3m", "property": "point defect", "of": {"defect": "Na vacancy"}, "method": {"name": "r²SCAN+rVV10 supercell at one k-point, searched from several starting structures in PBEsol, corrected for its size, and set against HSE06's band edges", "program": "VASP 6.6.1, with our DFT code for the band edges and the permittivity, and pydefect 0.10.1 for the correction", "known_error": "This sort of defect wasn't checked systematically, but donors' levels deeper than 0.1 eV were 0.4 eV from measured ones on average, and anion vacancies' 0.6 eV, and localised holes were up to 0.8 eV too deep; formation energies were 0.5 eV off for Schottky and Frenkel pairs, nearly all in halides, and a like calculation of neutral oxygen vacancies was 0.8 eV off."}, "notes": ["Charges from +1 to −1 were calculated, in a supercell of 50 atoms whose images lie 10.6 Å apart. There, at one mean-value k-point, away from Γ, VASP relaxed ten defect structures with PBEsol, and then, with r²SCAN+rVV10, the best at each charge that the defect held. A relaxation stops, often at its first step in the second functional, once it is predicted to gain under 4 meV more in the first or 8 meV in the second, and that gain is counted. One that runs out of steps may have up to 50 meV left. The size correction (after Kumagai and Oba) uses a static permittivity of 7.1.", "The remaining notes are on the crystal's structure and ground state.", "Er is calculated as trivalent, with its 4f electrons held in the core, so their moment and levels are left out. Its PAW file is pslibrary's, regenerated with an added f projector that was set by agreement with VASP.", "The gap in r²SCAN+rVV10 is usually too narrow, but the 4f levels that are left out, above all Pr's and Tb's, can really lie inside a wide gap, and make the real one narrower still."], "caution": "Some of these results are doubtful; see the notes after them.", "values": {"host_band_gap_eV": 6.71, "stable_charges": [1, 0, -1], "further_charges_may_be_stable": true, "transition_levels": [{"charges": "+1/0", "above_valence_band_eV": null, "below_conduction_band_eV": null}, {"charges": "0/-1", "above_valence_band_eV": 1.7, "below_conduction_band_eV": 5.02, "kind": "hole localised at the defect"}], "formation_energy_with_fermi_level_at_valence_band_top_eV": {"+1": 1.16, "0": 1.26, "-1": 2.95}, "formation_energy_with_fermi_level_in_mid_gap_eV": -0.4, "growth_for_these_energies": {"favours_the_defect": "most", "chemical_potentials_from_elements_at_0_K_eV": {"Na": -3.4}, "in_equilibrium_with": ["Cl₂ gas at 1000 K and 1 bar", "solid Cs₂ErCl₅ from the Materials Project"]}, "opposite_growth": {"chemical_potentials_from_elements_at_0_K_eV": {"Na": -0.35}, "in_equilibrium_with": ["elemental Er", "solid NaCl from the Materials Project", "solid CsCl from the Materials Project"], "adds_to_formation_energy_eV": 3.05}, "unpaired_electrons": {"+1": 0, "0": 1, "-1": 0}, "capture_of_a_carrier": {"charge_before": 0, "captures": "electron", "zero_phonon_line_eV": 5.02, "relaxation_energy_eV": 1.82, "mean_phonon_energy_meV": 24, "huang_rhys_factor": 74.9, "classical_barrier_to_nonradiative_capture_eV": 1.4, "emission_peak_if_radiative_eV": 3.2, "emission_width_at_300_K_eV": 0.75}}, "structure": {"cell": {"a": 10.59}, "sites": [["Cs", "8c", 0.25, 0.25, 0.25], ["Na", "4a", 0, 0, 0], ["Er", "4b", 0.5, 0.5, 0.5], ["Cl", "24e", 0.2555, 0, 0]], "relaxed_in": "r²SCAN+rVV10", "starting_structure": "a calculated one from the Materials Project"}, "ground_state": {"method": "r²SCAN+rVV10", "program": "our DFT code", "energy_above_hull_meV_per_atom": 0, "magnetic_order_without_4f_moments": "none"}, "notes_on_the_results": {"notes": ["Aligned by the mean electrostatic potential, HSE06's valence-band top lies 0.56 eV below r²SCAN+rVV10's, and its conduction-band bottom 0.31 eV above r²SCAN+rVV10's, whose gap is 5.85 eV with the supercell's settings. The 4f electrons of Er are held in the core, so any band edge, level or trapping that they would bring is left out. Unless it is said below, a deep level stays put while those edges move, so its depth changes by that edge's shift.", "The level (+1/0) isn't settled, since if the localised hole comes out too deep, it comes out too near the valence band. The crossing (+1/−1) doesn't depend on that, and lies 0.90 eV above the valence-band top. At the level (0/−1) the hole is localised on a pair of Cl that were 3.67 Å apart. Its energy is taken from the orbital that it empties, in the distorted cell with that orbital filled, since r²SCAN would spread it out, and moves with the valence-band top from r²SCAN to HSE06.", "At a charge of −1, its 6 nearest Cl (at first 2.71 Å away) move about 0.05 Å outwards. At a charge of +1, one Cl atom nearby moves 1.9 Å, and then has 1 Cl at 2.04 Å. At a charge of 0 the defect has the localised hole. It is shared by two Cl, which close from 3.67 to 2.72 Å and hold 59% and 37% of its orbital.", "At a charge of 0 the defect can capture an electron from the conduction-band bottom, which frees 5.02 eV. The atoms then move, by 10.6 amu^½ Å in mass-weighted distance, and give 1.82 eV to phonons, so the emission peaks at 3.20 eV. Of that relaxation, 0.38 eV is the correction for the cell's size, mostly for the ions' polarisation beyond it. The motion and its forces are only those within the cell. By the forces that set off that motion, the phonons' mean energy is 24 meV, and so the Huang–Rhys factor is 75. That makes the band 0.50 eV wide at half its height in the cold, and 0.75 eV at 300 K. The two states' parabolas cross 1.4 eV up, which is the classical barrier to capture without light. Any error in HSE06's gap passes into these energies. Stiff modes rule the phonons' mean energy, so the Huang–Rhys factor is a lower bound. The electron is taken from its band's edge, though by this method it first traps itself in this crystal, by 0.45 eV, which would lower the zero-phonon line by as much. In our tests in GaN, this method's emission peaks were 0.15 to 0.9 eV too low.", "With the Fermi level at the valence-band top, Er on Na's site and a distant vacancy of Er together cost 2.5 eV less, so there this vacancy may turn into such a pair. By this method a hole also traps itself in the perfect crystal, by 0.93 eV, so no more than the rest of its depth binds it to the defect.", "These numbers aren't settled, and are only for information. Counted from the valence-band top, the runs put the level (+1/0) at 0.10 eV.", "Cl₂ is taken as no richer than at 1000 K and 1 bar, and all else is at 0 K. With the Fermi level less than 3.76 eV below the conduction-band bottom its energy is below zero, so it would form until it had pushed the Fermi level back.", "The charge 0 may not be stable, since its hole moves with a band edge that may lie far beyond HSE06's. Only the nearest neighbours are listed, so longer bonds may be left out. HSE06 often makes so wide a gap too narrow, by a few tenths of an eV or, in the widest, by over 2 eV, so levels may lie further from one edge or both than is given, and one just inside the true gap may be missed. The edges' error also passes into the formation energies of charged states, and of those with a shallow or localised carrier."]}, "run_times": {"this_property": ["Our DFT code, r²SCAN single point, 2 runs (10 atoms): 7 s (3×3×3 k-mesh) and 7 s (5×5×5 k-mesh) on 4 vCPUs (AMD EPYC).", "Our DFT code, r²SCAN single point with band energies, 3 runs (10 atoms): from 7 s (3×3×3 k-mesh, bands at 2 k-points) to 10 s (3×3×3 k-mesh, bands at 20 k-points) on 4 vCPUs (AMD EPYC), summing to 26 s.", "Our DFT code, HSE06 single point (10 atoms, 16 k-points): 16 s on 16 vCPUs (AMD EPYC).", "Our DFT code, r²SCAN DFPT Γ-point phonons, permittivity and Born charges with their ground state (10 atoms, 3×3×3 k-mesh, 4×4×4 k-mesh for the field's response in a reduced basis, 10×10×10 k-mesh for the sum of the electric susceptibility): 4.0 min on 4 vCPUs (AMD EPYC).", "pydefect, finite-size charge corrections, 17 runs: 2 to 4 s each on 4 vCPUs, summing to 46 s.", "Its runs, timed or not, include those on the perfect crystal, and any on an element, but not those behind its hull of competing phases."]}}